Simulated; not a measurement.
{"formula": "Sr3Te2S", "space_group": "I4/mmm", "property": "point defect", "of": {"defect": "N on Te's site"}, "method": {"name": "r²SCAN+rVV10 supercell at one k-point, searched from several starting structures in PBEsol, corrected for its size, and set against HSE06's band edges", "program": "VASP 6.6.1, with our DFT code for the band edges and the permittivity, and pydefect 0.10.1 for the correction", "known_error": "Twenty-four acceptors' levels were 0.26 eV from measured ones on average, and mostly too deep; formation energies were 0.5 eV off for Schottky and Frenkel pairs, nearly all in halides, and a like calculation of neutral oxygen vacancies was 0.8 eV off."}, "notes": ["Charges from +3 to −1 were calculated, in a supercell of 54 atoms whose images lie 13.7 Å apart. There, at one mean-value k-point, away from Γ, VASP relaxed 15 defect structures with PBEsol, and then, with r²SCAN+rVV10, the best at each charge that the defect held. A relaxation stops, often at its first step in the second functional, once it is predicted to gain under 4 meV more in the first or 8 meV in the second, and that gain is counted. One that runs out of steps may have up to 50 meV left. The size correction (after Kumagai and Oba) uses a static permittivity of 10.3 to 15.3 by axis.", "The remaining notes are on the crystal's structure and ground state.", "The gap in r²SCAN+rVV10 is typically 20 to 30% too narrow, by our tests.", "With spin–orbit coupling a gap in r²SCAN+rVV10 is usually too narrow, so it needn't be nearer the real one than the gap without."], "caution": "Some of these results are doubtful; see the notes after them.", "structure": {"cell": {"a": 4.589, "c": 19.305}, "sites": [["Sr", "2a", 0, 0, 0], ["Sr", "4e", 0, 0, 0.3433], ["Te", "4e", 0, 0, 0.168], ["S", "2b", 0, 0, 0.5]], "relaxed_in": "r²SCAN+rVV10", "starting_structure": "a calculated one from the Alexandria database"}, "values": {"host_band_gap_eV": 2.5, "stable_charges": [0, -1], "transition_levels": [{"charges": "0/-1", "above_valence_band_eV": 1.08, "below_conduction_band_eV": 1.43}], "formation_energy_with_fermi_level_at_valence_band_top_eV": {"+2": 2.83, "0": 1.84, "-1": 2.92}, "formation_energy_with_fermi_level_in_mid_gap_eV": 1.67, "growth_for_these_energies": {"favours_the_defect": "most", "chemical_potentials_from_elements_at_0_K_eV": {"N": -1.03, "Te": -3.27}, "in_equilibrium_with": ["the phases into which the crystal would decompose, in its place", "N₂ gas at 1000 K and 1 bar", "solid SrTe from the Materials Project", "solid Sr₆N₂Te₃ (structure by analogy)"]}, "unpaired_electrons": {"0": 1, "-1": 0}, "capture_of_a_carrier": {"charge_before": 0, "captures": "electron", "zero_phonon_line_eV": 1.43, "relaxation_energy_eV": 0.72, "mean_phonon_energy_meV": 16, "huang_rhys_factor": 46.1, "classical_barrier_to_nonradiative_capture_eV": 0.17, "emission_peak_if_radiative_eV": 0.7, "emission_width_at_300_K_eV": 0.46}}, "ground_state": {"method": "r²SCAN+rVV10", "program": "our DFT code", "energy_above_hull_meV_per_atom": 64, "magnetic_order": "none"}, "notes_on_the_results": {"notes": ["Aligned by the mean electrostatic potential, HSE06's valence-band top lies 0.28 eV below r²SCAN+rVV10's, and its conduction-band bottom 0.15 eV above r²SCAN+rVV10's, whose gap is 2.07 eV with the supercell's settings. These values leave out spin–orbit coupling, which narrows the ground state's gap by 0.26 eV. Unless it is said below, a deep level stays put while those edges move, so its depth changes by that edge's shift.", "No positive state was found to be stable in the gap (though the crossing (+2/0) lies only 0.50 eV inside the valence band).", "At a charge of −1, it has 5 Sr at 2.48 to 2.70 Å, where Te had 6 Sr at 3.24 to 3.38 Å (of which 1 Sr is now 4.15 Å away), and lies 0.6 Å off the site. At a charge of 0, with one unpaired electron and 88% of the atoms' spin on one N, it has 5 Sr at 2.43 to 2.96 Å, where Te had 6 Sr at 3.24 to 3.38 Å (of which 1 Sr is now 4.28 Å away), and lies 0.6 Å off the site.", "These energies put the crystal 64 meV per atom above its competing phases of other formulas, so it is taken as level with them, which narrows the chemical potentials' range or fixes them.", "At a charge of 0 the defect can capture an electron from the conduction-band bottom, which frees 1.43 eV. The atoms then move, by 4.9 amu^½ Å in mass-weighted distance, and give 0.72 eV to phonons, so the emission peaks at 0.70 eV. Of that relaxation, 0.20 eV is the correction for the cell's size, mostly for the ions' polarisation beyond it. The motion and its forces are only those within the cell. By the forces that set off that motion, the phonons' mean energy is 16 meV, and so the Huang–Rhys factor is 46. That makes the band 0.25 eV wide at half its height in the cold, and 0.46 eV at 300 K. The two states' parabolas cross 0.17 eV up, which is the classical barrier to capture without light. Any error in HSE06's gap passes into these energies. Stiff modes rule the phonons' mean energy, so the Huang–Rhys factor is a lower bound. In our tests in GaN, this method's emission peaks were 0.15 to 0.9 eV too low.", "With the Fermi level at the valence-band top, the formation energy is 3.42 eV at a charge of +1. By these runs that charge is never stable, and in a larger cell the defect may not keep it.", "N₂ is taken as no richer than at 1000 K and 1 bar, and all else is at 0 K. No growth is in equilibrium with so unstable a crystal. Its own atoms' chemical potentials are on average 0.06 eV higher than those that are used, and one element's may be many times that, which would shift the formation energies, but not the levels.", "Only the nearest neighbours are listed, so longer bonds may be left out. HSE06 often makes so wide a gap too narrow, by a few tenths of an eV or, in the widest, by over 2 eV, so levels may lie further from one edge or both than is given, and one just inside the true gap may be missed. The edges' error also passes into the formation energies of charged states, and of those with a shallow or localised carrier."]}, "run_times": {"this_property": ["Our DFT code, r²SCAN single point, 2 runs (6 atoms): 5 s (75 k-points) and 7 s (243 k-points) on 4 vCPUs (AMD EPYC).", "Our DFT code, r²SCAN single point with band energies, 4 runs (6 atoms): from 5 s (75 k-points, bands at 6 k-points) to 10 s (75 k-points, bands at 50 k-points) on 4 vCPUs, summing to 30 s.", "Our DFT code, HSE06 single point with band energies (6 atoms, 75 k-points, bands at 3 k-points): 66 s on 16 vCPUs (Intel Xeon).", "Our DFT code, r²SCAN DFPT Γ-point phonons, permittivity and Born charges with their ground state (6 atoms, 72 k-points, further k-points of its own for the field's response): 26 s on 16 vCPUs (Intel Xeon).", "pydefect, finite-size charge corrections, 17 runs: 2 to 3 s each on 4 vCPUs, summing to 42 s.", "Its runs, timed or not, include those on the perfect crystal, and any on an element, but not those behind its hull of competing phases."]}}